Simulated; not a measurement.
{"formula": "Y2AgGa3", "space_group": "P3m1", "property": "optical response and colour of a metal", "method": {"name": "r²SCAN", "program": "dft", "known_error": "In our tests on 21 metals, its reflectance near 633 nm missed the measured one by 4 percentage points in the median, but by 19 to 28 in copper, TiN and AuAl₂, and in an earlier test by 38 in VN."}, "notes": ["The spectrum is that of independent particles, without local fields or spin–orbit coupling. The free electrons' damping isn't calculated, but taken as 0.1 eV. The transitions between bands are smeared by 0.1 eV, and their lifetimes, which would smooth peaks and dips, are left out.", "A reflectance is a flat surface's at normal incidence, and the colour is that of its mirror reflection in daylight. They and ε are means over polarisations. The film is free-standing and has that mean ε, and the sunlight is AM1.5G. The sphere is far smaller than the wavelength, and a value for a range is a mean over photon energy. The dip is the lowest clear local minimum from 390 to 750 nm, and its place is only rough.", "The lowest plasmon is taken as the first energy at which ε₁ rises through zero with an ε₂ under 2, or under 5 if that zero is sharp. The strongest peak of energy loss can lie far higher. Over 8 eV ε₁ often grazes zero, so the plasmon can be many eV wide, and another zero could have counted. Its energy hasn't been tested against measurement."], "caution": "The crystal's structure or ground state is in some doubt; see the notes after the results.", "values": {"unscreened_plasma_energy_of_free_electrons_eV": 2.52, "least_unscreened_plasma_energy_over_polarisations_eV": 1.48, "polarisation_of_plasmon_and_onset": "across c", "lowest_plasmon_eV": 13.44, "interband_onset_eV": null, "reflectance_percent": {"450 nm": 52, "550 nm": 59, "633 nm": 60, "650 nm": 59}, "permittivity_at_633_nm": {"ε1": 6.4, "ε2": 33}, "dip_in_reflectance": {"wavelength_nm": 740, "reflectance_percent": 51}, "interband_ε2": {"0.5 eV": 9.3, "0.75 eV": 16, "1 eV": 26, "1.25 eV": 35, "1.5 eV": 29, "2 eV": 32, "3 eV": 15, "5 eV": 7.6}, "colour_CIELAB": {"L*": 81, "a*": -1, "b*": 6, "C*": 6}, "sunlight_absorbed_by_an_opaque_piece_percent": 45, "daylight_through_a_10_nm_film_percent": 17, "width_of_hyperbolic_range_eV": 0.06, "absorption_of_a_small_sphere_in_water_um2_per_um3": {"400 to 700 nm": 13, "700 to 1350 nm": 3.6}, "mean_interband_ε2_from_800_to_2500_nm": 24}, "structure": {"cell": {"a": 4.461, "c": 7.268}, "sites": [["Y", "1a", 0, 0, 0], ["Y", "1a", 0, 0, 0.481], ["Ag", "1b", "1/3", "2/3", 0.2077], ["Ga", "1b", "1/3", "2/3", 0.7857], ["Ga", "1c", "2/3", "1/3", 0.2715], ["Ga", "1c", "2/3", "1/3", 0.6906]], "relaxed_in": "r²SCAN", "starting_structure": "a calculated one from the Materials Project"}, "ground_state": {"method": "r²SCAN", "program": "dft", "energy_above_hull_meV_per_atom": 27, "magnetic_order": "none"}, "notes_on_the_results": {"notes": ["The free electrons' plasma energy is 2.52 eV (2.9 across c and 1.5 along c). The plasmon is given for light polarised across c, where the crystal conducts best. That polarisation's ε₁ first rises through zero at 0.49 eV, but with an ε₂ of 18 that is too damped to count as a plasmon. The lowest zero that is sharp, or has little loss, is the plasmon at 13.44 eV.", "Up to 8 eV, the mean ε₂ of the transitions between bands has local peaks of 35 at 1.3 eV and 33 at 2.0 eV. For light polarised across c, the ε₂ of the transitions between bands is already over 1 at 0.3 eV, the lowest energy that is looked at, so no onset is given. A clear window, in which it stays under 1 just above the plasmon, is looked for only where the plasmon lies under 5 eV.", "At 633 nm, by axis, ε is 16 + 31i across c and −12 + 36i along c. Depending on the polarisation, it reflects 56% across c and 69% along c, a contrast of 12 points by the unrounded values.", "The absorption of a small sphere of it in water has no strong, clear peak between 0.5 and 5 eV, but rises to 70 μm² per μm³ by 5 eV. The sphere's plasmon needs ε₁ near −3.5 and a small ε₂.", "From 0.3 eV, the lowest energy that is looked at, to 0.36 eV the crystal is hyperbolic: ε₁ is negative for one polarisation and positive for another, and in both larger in size than ε₂. The loss matters least at 0.30 eV, where ε is −52 + 36i across c and 16 + 10i along c. Its upper end is set by the negative ε₁, and just beyond it ε is −23 + 24i across c.", "The remaining notes are on the crystal's structure and ground state.", "Another structure of this formula, one built by analogy with a form of Er₂CoGa₃, in space group P6_3/mmc, lies 9 meV per atom below the crystal."]}, "run_times": {"this_property": ["r²SCAN single point with independent-particle optics (6 atoms, 576 k-points, 88 bands, k·p interpolation between the k-points): 44 s on 4 vCPUs (Intel Xeon)."]}}